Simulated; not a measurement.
{"formula": "Sc5Pt2Au2", "space_group": "Cmce", "property": "magnetic ground state among collinear orders", "method": {"name": "r²SCAN", "program": "dft", "known_error": "On metals with no moment on V to Ni or in an f shell in our tests, it told rightly whether a magnet has a net moment or is an antiferromagnet in 4 of 7, gave moments to 7 of 18 that have no magnetic order, and made weak magnets' moments several times too large. Its competing phases and elements may have used any of our builds. Put on one zero, their energies agreed within 0.13 meV per atom in nine of ten, but about one magnetic run in fifty ended in another state."}, "notes": ["The moments are spins alone, and a site's is that within a sphere whose radius is about 0.4 of its atom's shortest bond.", "A label such as Sc1 counts that element's sites, in the structure's order.", "The values with spin–orbit coupling rest on a further run, with no atom moved and the spins started along c. All the others leave it out."], "caution": "Some of these results are doubtful; see the notes after them.", "structure": {"cell": {"a": 15.085, "b": 6.875, "c": 6.98}, "sites": [["Sc", "4a", 0, 0, 0], ["Sc", "16g", 0.1354, 0.1748, 0.3274], ["Pt", "8f", 0, 0.1351, 0.6379], ["Au", "8d", 0.2122, 0, 0]], "relaxed_in": "r²SCAN", "starting_structure": "a calculated one from the Alexandria database"}, "values": {"magnetic_order": "ferromagnetic", "kind_of_order_is_decided_in_this_method": true, "net_moment_μB_per_formula_unit": 0.77, "magnetisation_T": 0.05, "site_moments_μB": {"Sc1": 0.04, "Sc2": 0.08}, "spin_polarisation_at_fermi_level_percent": -2, "with_spin_orbit": {"net_spin_moment_μB_per_formula_unit": 0.36}, "without_it_on_the_same_k_points": {"net_spin_moment_μB_per_formula_unit": 0.85}, "list_of_orders": [{"order": "parallel spins", "energy_meV_per_magnetic_atom": 0}, {"order": "no moments", "energy_meV_per_magnetic_atom": 4.7}]}, "ground_state": {"method": "r²SCAN", "program": "dft", "energy_above_hull_meV_per_atom": 39}, "notes_on_the_results": {"notes": ["By their coarse meshes of k-points, the list's energies can be several meV off.", "The polarisation is averaged over about 0.1 eV, and is negative since it favours the minority spin.", "DFT often gives a metal weak moments that the real one lacks, so this one's may not be real.", "This is the lowest state found from seven collinear starts. The list's distances and energies, per magnetic atom, are from rougher runs with fewer k-points, on the structure relaxed from parallel spins. With the full k-points, and relaxed only where that promised a gain, the best other state lies 4.2 meV per magnetic atom higher. The atoms that count as magnetic here are 4/5 of the Sc."]}}